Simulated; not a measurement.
{"material": "Pd3Be", "space_group": "Cmcm (63)", "method": "Plane-wave PAW DFT in our DFT code, on a perfect, fully ordered crystal, which may really be disordered, or stable only at another pressure or temperature. The main method, r²SCAN, relaxed it at 0 K within its space group, and searched its primitive cell for a lower electronic or magnetic state. Its Fermi surface is in r²SCAN, PBEsol, LAK (the meta-GGA of Lebeda, Aschebrock and Kümmel), HSE06 and r²SCAN with spin–orbit coupling, all from that structure and any moments, with no further search. Spin–orbit coupling is left out unless it's named. The interpolated bands were cut into sheets at a row of energies, for a thermal mean at 295 K, and Chambers's formula was summed over the electrons' semiclassical orbits on them, without magnetic breakdown. Except in any section on phonons, the scattering isn't calculated. Every state is assumed to have either the same mean free path λ or the same relaxation time, whose size then cancels from the weak-field Hall coefficient. In r²SCAN, PBEsol, HSE06 and r²SCAN with spin–orbit coupling the sheets are the program's coarser ones, since the run with the usual ones failed. The Hall tensors for assumed scattering in r²SCAN, PBEsol, HSE06 and r²SCAN with spin–orbit coupling, at 295 K, and any bands' parts of them, come instead from further runs, in which our own code summed the weak-field limit of Chambers's formula over the sheets' triangles, with no orbits. Those sheets were cut at the usual accuracy, though in r²SCAN, PBEsol, HSE06 and r²SCAN with spin–orbit coupling without the program's optional refinement.", "definitions": "The Hall tensor R is that of E = (R B) × J, and is negative for electrons. Its mean is a third of its trace. The Hall density is 1/|eR|, from that mean, and counts the carriers only for a single round pocket. ρλ is the resistivity times an equal path, and its mean is that of the mean conductivity. The Hall mobility is the size of the mean R over the mean resistivity, so in an anisotropic metal it mixes directions. It's left out where the anisotropy is extreme, or puts it above the mobility for every choice of axes. The ballistic conductance is per area of the named plane. x lies along a, y in the plane of a and b, and z at right angles to both.", "tests": "Our tests, as shares of a Hall tensor's largest component (or of 0.5e-10 m³/C, if that is more), for assumed scattering: in the main method, finer meshes and sheets moved about 4,000 metals' tensors at 0 K by a median 0.3%, about one in 100 by over 10%, and the worst by 56%. Our own sum over the triangles stands in for the orbits where the usual sheets failed, where ρλ differs over tenfold between directions, or where the tensors at 0 and 295 K lie very far apart. In PBEsol, VASP with BoltzTraP2 repeated 131 cells of up to 8 atoms within a median 2.5% for equal paths and 5% for equal times, though a tenth were over about 20% off, and the worst 73%. The finer settings moved the mean transverse magnetoresistance at 100 T nm by a median 0.3% of itself and up to 20%, where it's over 0.001%. HSE06's k-mesh is twice as coarse as the others', and neither it nor the phonons' meshes were tested.", "lab_check": "Our Hall coefficients missed their lab check, which was fixed beforehand for equal paths. In 15 nonmagnetic compounds at room temperature, two of them silicides and none an aluminide, the main method's differed from the measured ones by a median 59%, with one sign wrong, and 5 of 14 elements' signs were wrong too. For equal times the compounds' differed by 57%, with no sign wrong. With the phonons' own scattering they differed by 39%, with no sign wrong, in the 14 that gave a value. Most of the measurements are of films or were read off figures, and three doubtful ones were left out. Other studies of three of our worst misses, which we looked for only afterwards, differ from those used by up to tenfold and lie nearer to ours, so these figures may overstate our errors up to twofold.", "series": ["The Be–Pd system: Hall coefficients"], "doubts": ["Some of these results are doubtful; see the notes after them."], "with_the_phonons'_scattering": "Its phonons weren't calculated, so its stability is unchecked too.", "Hall_coefficient_at_295_K_for_assumed_scattering_1e-10_m3_C": {"r²SCAN": {"equal_mean_free_paths": {"field along a": -1.68, "field along b": -2.01, "field along c": -1.35, "mean": -1.68}, "equal_relaxation_times": {"field along a": -1.81, "field along b": -2.31, "field along c": -1.58, "mean": -1.9}}, "PBEsol": {"equal_mean_free_paths": {"field along a": -1.51, "field along b": -2.26, "field along c": -1.27, "mean": -1.68}, "equal_relaxation_times": {"field along a": -1.85, "field along b": -2.6, "field along c": -1.55, "mean": -2.0}}, "LAK": {"equal_mean_free_paths": {"field along a": -1.91, "field along b": -1.87, "field along c": -1.34, "mean": -1.71}, "equal_relaxation_times": {"field along a": -1.89, "field along b": -2.16, "field along c": -1.57, "mean": -1.88}}, "HSE06": {"equal_mean_free_paths": {"field along a": -1.9, "field along b": -1.78, "field along c": -1.33, "mean": -1.67}, "equal_relaxation_times": {"field along a": -1.75, "field along b": -1.96, "field along c": -1.46, "mean": -1.73}}, "r²SCAN with spin–orbit coupling": {"equal_mean_free_paths": {"field along a": -1.58, "field along b": -2.03, "field along c": -1.39, "mean": -1.67}, "equal_relaxation_times": {"field along a": -1.64, "field along b": -2.26, "field along c": -1.52, "mean": -1.81}}}, "its_mean_for_equal_paths": {"sign": "All 5 methods with a value have it negative, though they share that assumption.", "range_across_methods_1e-10_m3_C": 0.04, "as_percent_of_their_mean_size": 2.4}, "from_that_mean": {"r²SCAN": {"sign": "as of electrons", "Hall_density_1e22_per_cm3": 3.72, "Hall_density_per_atom": 0.486, "Hall_mobility_for_each_nm_of_path_cm2_V_s": 1.41}, "PBEsol": {"sign": "as of electrons", "Hall_density_1e22_per_cm3": 3.71, "Hall_density_per_atom": 0.485, "Hall_mobility_for_each_nm_of_path_cm2_V_s": 1.4}, "LAK": {"sign": "as of electrons", "Hall_density_1e22_per_cm3": 3.66, "Hall_density_per_atom": 0.478, "Hall_mobility_for_each_nm_of_path_cm2_V_s": 1.43}, "HSE06": {"sign": "as of electrons", "Hall_density_1e22_per_cm3": 3.74, "Hall_density_per_atom": 0.488, "Hall_mobility_for_each_nm_of_path_cm2_V_s": 1.4}, "r²SCAN with spin–orbit coupling": {"sign": "as of electrons", "Hall_density_1e22_per_cm3": 3.75, "Hall_density_per_atom": 0.49, "Hall_mobility_for_each_nm_of_path_cm2_V_s": 1.38}}, "by_band_in_r²SCAN_for_equal_paths": {"about": "The bands near the Fermi level, upwards in energy, but for those with next to no part. Two that a screw axis sticks together on a face of the zone count as one.", "bands": [{"percent_of_the_conductivity": 43.0, "part_of_the_mean_Hall_coefficient_1e-10_m3_C": -0.083}, {"percent_of_the_conductivity": 53.6, "part_of_the_mean_Hall_coefficient_1e-10_m3_C": -1.11}, {"percent_of_the_conductivity": 3.3, "part_of_the_mean_Hall_coefficient_1e-10_m3_C": -0.491}]}, "magnetoresistance": {"about": "The rise of the resistivity in a field, in % and to no finer than 0.001, for equal paths. It depends only on the field times the path. A mean is over fields and currents along x, y and z. These values have no lab check.", "transverse_mean": {"r²SCAN": {"100 T nm": 1.5, "1000 T nm": 34.0}, "PBEsol": {"100 T nm": 1.5, "1000 T nm": 35.0}, "LAK": {"100 T nm": 1.6, "1000 T nm": 34.0}, "HSE06": {"100 T nm": 1.5, "1000 T nm": 34.0}, "r²SCAN with spin–orbit coupling": {"100 T nm": 1.6, "1000 T nm": 38.0}}, "longitudinal_mean": {"r²SCAN": {"100 T nm": 0.8, "1000 T nm": 16.0}, "PBEsol": {"100 T nm": 0.77, "1000 T nm": 16.0}, "LAK": {"100 T nm": 0.85, "1000 T nm": 16.0}, "HSE06": {"100 T nm": 0.86, "1000 T nm": 16.0}, "r²SCAN with spin–orbit coupling": {"100 T nm": 0.77, "1000 T nm": 15.0}}, "in_r²SCAN_at_100_T_nm": {"field along x": {"current along x": 0.11, "current along y": 1.9, "current along z": 1.1}, "field along y": {"current along x": 0.23, "current along y": 1.1, "current along z": 1.7}, "field along z": {"current along x": 0.35, "current along y": 3.9, "current along z": 1.2}}}, "Fermi_surface": {"r²SCAN": {"rho_lambda_1e-16_ohm_m2": {"along a": 9.55, "along b": 12.6, "along c": 14.9, "mean": 11.9}, "mean_speed_1e5_m_s": 7.03, "ballistic_conductance_1e15_S_m2": {"(001)": 0.54, "(100)": 0.737, "(010)": 0.575, "(110)": 0.714, "(101)": 0.701, "(011)": 0.532, "(111)": 0.686}}, "PBEsol": {"rho_lambda_1e-16_ohm_m2": {"along a": 9.26, "along b": 12.9, "along c": 15.4, "mean": 12.0}, "mean_speed_1e5_m_s": 6.28, "ballistic_conductance_1e15_S_m2": {"(001)": 0.529, "(100)": 0.75, "(010)": 0.565, "(110)": 0.726, "(101)": 0.712, "(011)": 0.524, "(111)": 0.697}}, "LAK": {"rho_lambda_1e-16_ohm_m2": {"along a": 9.78, "along b": 12.3, "along c": 14.7, "mean": 11.9}, "mean_speed_1e5_m_s": 7.5, "ballistic_conductance_1e15_S_m2": {"(001)": 0.547, "(100)": 0.728, "(010)": 0.585, "(110)": 0.704, "(101)": 0.693, "(011)": 0.539, "(111)": 0.678}}, "HSE06": {"rho_lambda_1e-16_ohm_m2": {"along a": 9.8, "along b": 12.5, "along c": 14.5, "mean": 12.0}, "mean_speed_1e5_m_s": 9.19, "ballistic_conductance_1e15_S_m2": {"(001)": 0.55, "(100)": 0.726, "(010)": 0.578, "(110)": 0.702, "(101)": 0.691, "(011)": 0.537, "(111)": 0.676}}, "r²SCAN with spin–orbit coupling": {"rho_lambda_1e-16_ohm_m2": {"along a": 9.49, "along b": 12.9, "along c": 15.2, "mean": 12.1}, "mean_speed_1e5_m_s": 6.85, "ballistic_conductance_1e15_S_m2": {"(001)": 0.53, "(100)": 0.737, "(010)": 0.562, "(110)": 0.713, "(101)": 0.701, "(011)": 0.525, "(111)": 0.685}}}, "at_0_K": {"Hall_coefficient_1e-10_m3_C": {"r²SCAN": {"equal_mean_free_paths": {"field along a": -1.74, "field along b": -1.98, "field along c": -1.35, "mean": -1.69}, "equal_relaxation_times": {"field along a": -1.78, "field along b": -2.32, "field along c": -1.58, "mean": -1.89}}}, "largest_change_of_a_component_with_finer_meshes_and_sheets_in_r²SCAN": {"equal_mean_free_paths": {"1e-10_m3_C": 0.005, "percent_of_the_largest_component": 0.3}, "equal_relaxation_times": {"1e-10_m3_C": 0.006, "percent_of_the_largest_component": 0.3}}}, "copper_calculated_likewise": {"Hall_coefficient_at_295_K_1e-10_m3_C": {"with_the_phonons'_scattering": {"r²SCAN": -0.399, "PBEsol": -0.389, "RPBE": -0.477}, "equal_mean_free_paths": {"r²SCAN": -0.357, "PBEsol": -0.358, "LAK": -0.35, "HSE06": -0.375}, "equal_relaxation_times": {"r²SCAN": -0.452, "PBEsol": -0.453, "LAK": -0.444, "HSE06": -0.472}}, "transverse_magnetoresistance_at_100_T_nm_percent": {"r²SCAN": 0.027, "PBEsol": 0.027, "LAK": 0.027, "HSE06": 0.028}}, "structure_in_r²SCAN": {"conventional_cell": {"lengths_A": [2.8738, 9.5421, 7.6277], "angles_deg": [90.0, 90.0, 90.0]}, "primitive_vectors_A": [[1.4369, -4.771, 0.0], [1.4369, 4.771, 0.0], [0.0, 0.0, 7.6277]], "fractional_sites": [["Pd", 0.9312, 0.0688, 0.25], ["Pd", 0.0688, 0.9312, 0.75], ["Pd", 0.6361, 0.3639, 0.0614], ["Pd", 0.3639, 0.6361, 0.5614], ["Pd", 0.6361, 0.3639, 0.4386], ["Pd", 0.3639, 0.6361, 0.9386], ["Be", 0.2449, 0.7551, 0.25], ["Be", 0.7551, 0.2449, 0.75]]}, "notes_on_the_results": {"doubts": ["In HSE06 the program warned of a possible lower state, with a gap or unpaired spins, though true metals can get that warning too. None was searched for."]}, "run_times": ["r²SCAN relaxation of the crystal, with a search for lower electronic states, in our DFT code (8 atoms): 135 s on 32 vCPUs (AMD EPYC).", "r²SCAN Fermi sheets at 295 K, with their orbits in a magnetic field, in our DFT code, in which at least one calculation stopped for want of memory: 54 s on 16 vCPUs (AMD EPYC).", "r²SCAN Fermi sheets at 295 K, with their orbits in a magnetic field, in our DFT code (8 atoms): 105 s on 16 vCPUs (AMD EPYC 9755).", "r²SCAN Fermi sheets at 0 K, with their orbits in a magnetic field, in our DFT code, 2 runs (8 atoms): 66 to 99 s each on 16 vCPUs (AMD EPYC 9755).", "PBEsol Fermi sheets at 295 K, with their orbits in a magnetic field, in our DFT code, in which at least one calculation stopped for want of memory: 81 s on 16 vCPUs (AMD EPYC 9755).", "PBEsol Fermi sheets at 295 K, with their orbits in a magnetic field, in our DFT code (8 atoms): 96 s on 16 vCPUs (Intel Xeon).", "LAK Fermi sheets at 295 K, with their orbits in a magnetic field, in our DFT code (8 atoms): 285 s on 16 vCPUs (Intel Xeon).", "HSE06 Fermi sheets at 295 K, with their orbits in a magnetic field, in our DFT code, in which at least one calculation stopped for want of memory: 212 s on 16 vCPUs (AMD EPYC 9755).", "HSE06 Fermi sheets at 295 K, with their orbits in a magnetic field, in our DFT code (8 atoms): 110 s on 16 vCPUs (AMD EPYC 9755).", "r²SCAN with spin–orbit coupling Fermi sheets at 295 K, with their orbits in a magnetic field, in our DFT code, in which at least one calculation stopped for want of memory: 491 s on 16 vCPUs (Intel Xeon).", "r²SCAN with spin–orbit coupling Fermi sheets at 295 K, with their orbits in a magnetic field, in our DFT code (8 atoms): 127 s on 16 vCPUs (Intel Xeon).", "r²SCAN Fermi sheets at 295 K, for the sum over their triangles, in our DFT code (8 atoms): 27 s on 16 vCPUs (AMD EPYC).", "PBEsol Fermi sheets at 295 K, for the sum over their triangles, in our DFT code (8 atoms): 111 s on 16 vCPUs (Intel Xeon).", "HSE06 Fermi sheets at 295 K, for the sum over their triangles, in our DFT code (8 atoms): 86 s on 16 vCPUs (AMD EPYC).", "r²SCAN with spin–orbit coupling Fermi sheets at 295 K, for the sum over their triangles, in our DFT code (8 atoms): 320 s on 16 vCPUs (Intel Xeon)."]}